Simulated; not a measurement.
{"formula": "Sr2MgCu3Sb4", "space_group": "P-4m2", "property": "orbital make-up of the electronic states", "method": {"name": "r²SCAN, with Löwdin's projections of the states", "program": "our DFT code", "known_error": "In our tests on 61 crystals, our DFT code and VASP agreed within 0.05 eV on a centre and 1 point on a share nine times in ten, but another choice of orbitals often changes a share by 10 to 60% of itself, and typically moves a centre by 0.1 eV, or by 0.3 for an early metal's d and 0.7 for a metal's p."}, "notes": ["Our DFT code projects the states on free atoms' orbitals, made orthogonal by Löwdin's method, and our own script averages over energy, so counts and shares are approximate.", "A shell's centre is the mean energy of the middle 80% of its filled states, over all its element's atoms, and its marks are the means around their 10% and 90% points. Its count includes its share of the bonds, so a formally empty shell has one too.", "Energies are from the Fermi level, and states are counted down to −12 eV, or −17 for Sb 5s and Sb 5p. A shell may have gaps between its marks, so its centre is a mean and needn't be a level. Weight in a distant band can pull a mark far out, and the centre too.", "Densities of states are of both spins, and are converged to about 5%, except beside narrow peaks and in dips. Those at the Fermi level are averaged over about 0.1 eV, so beside a steep edge they take in its tail.", "The rest of the states lies in shells that aren't named, such as most elements' outer s, or in no orbital, as between the atoms. Most metals' empty p shells aren't projected on, so their neighbours' counts and shares take in part of that weight.", "The empty d shell of Sr is projected on for the shares, and not for the counts.", "The d shell of Sr is wide enough to take in part of the neighbours' states, so its weight at the Fermi level can be too high.", "These states are calculated without spin–orbit coupling, which would split Sb 5p."], "structure": {"cell": {"a": 4.626, "c": 11.117}, "sites": [["Sr", "2g", 0, 0.5, 0.2607], ["Mg", "1a", 0, 0, 0], ["Cu", "1b", 0.5, 0.5, 0], ["Cu", "2g", 0, 0.5, 0.6241], ["Sb", "1c", 0.5, 0.5, 0.5], ["Sb", "1d", 0, 0, 0.5], ["Sb", "2g", 0, 0.5, 0.8568]], "relaxed_in": "r²SCAN", "starting_structure": "a calculated one from the Alexandria database"}, "values": {"filled_shells": {"Cu 3d": {"electrons_per_atom": 9.8, "centre_eV": -3.27, "lower_mark_eV": -4.2, "upper_mark_eV": -2.2}, "Sb 5s": {"electrons_per_atom": 1.8, "centre_eV": -9.82, "lower_mark_eV": -11.4, "upper_mark_eV": -4.7}, "Sb 5p": {"electrons_per_atom": 4.3, "centre_eV": -3.29, "lower_mark_eV": -5.6, "upper_mark_eV": -1.0}}, "states_at_the_fermi_level_per_eV_per_atom": 0.092, "mean_states_per_eV_per_atom_in_ranges_from_the_fermi_level": {"−1.5 to 0 eV": 0.3, "−0.3 to 0 eV": 0.13, "0 to 0.3 eV": 0.095, "0 to 1.5 eV": 0.27}, "shares_at_the_fermi_level_percent": {"Sb 5p": 61, "Cu 3d": 13, "Sb 5s": 9, "Sr 4d": 9, "the rest": 8}, "states_at_the_fermi_level_per_eV_per_atom_of_its_element": {"Sr 4d": 0.04, "Cu 3d": 0.039, "Sb 5s": 0.021, "Sb 5p": 0.14}}, "ground_state": {"method": "r²SCAN", "program": "our DFT code", "energy_above_hull_meV_per_atom": 36, "magnetic_order": "none"}, "notes_on_the_results": {"notes": ["Within 1.5 eV of the Fermi level the density of states, per eV and atom and averaged over about 0.1 eV, is highest (0.62) at +1.30 eV. Within 1.5 eV of the Fermi level it is lowest (0.092) at the Fermi level."]}, "run_times": {"this_property": ["Our DFT code, r²SCAN single point with density of states, 2 runs (10 atoms, 256 k-points, 1,176-point k-mesh for the density of states): 62 to 97 s each on 16 vCPUs (Intel Xeon).", "Of these, the runs added for the analysis of the shells (methods run: r²SCAN) used 17 vCPU-minutes.", "Of these, the runs added for the analysis of the Fermi level (methods run: r²SCAN) used 26 vCPU-minutes.", "A calculation may also rest on runs that weren't added for it."]}}